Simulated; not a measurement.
{"formula": "Ti5B2Sb", "space_group": "I4/mcm", "property": "orbital make-up of the electronic states", "method": {"name": "r²SCAN, with Löwdin's projections of the states", "program": "our DFT code", "known_error": "In our tests on 61 crystals, our DFT code and VASP agreed within 0.05 eV on a centre and 1 point on a share nine times in ten, but another choice of orbitals often changes a share by 10 to 60% of itself, and typically moves a centre by 0.1 eV, or by 0.3 for an early metal's d and 0.7 for a metal's p."}, "notes": ["Our DFT code projects the states on free atoms' orbitals, made orthogonal by Löwdin's method, and our own script averages over energy, so counts and shares are approximate.", "A shell's centre is the mean energy of the middle 80% of its filled states, over all its element's atoms, and its marks are the means around their 10% and 90% points. Its count includes its share of the bonds, so a formally empty shell has one too.", "Energies are from the Fermi level, and states are counted down to −17 eV. A shell may have gaps between its marks, so its centre is a mean and needn't be a level. Weight in a distant band can pull a mark far out, and the centre too.", "Densities of states are of both spins, and are converged to about 5%, except beside narrow peaks and in dips. Those at the Fermi level are averaged over about 0.1 eV, so beside a steep edge they take in its tail.", "The rest of the states lies in shells that aren't named, such as most elements' outer s, or in no orbital, as between the atoms. Most metals' empty p shells aren't projected on, so their neighbours' counts and shares take in part of that weight.", "These states are calculated without spin–orbit coupling, which would split Sb 5p.", "The remaining notes are on the crystal's structure and ground state.", "r²SCAN can give a metal moments that are too large, or that the real one lacks, and can choose the wrong order."], "values": {"filled_shells": {"Ti 3d": {"electrons_per_atom": 2.9, "centre_eV": -1.56, "lower_mark_eV": -4.7, "upper_mark_eV": -0.2}, "B 2p": {"electrons_per_atom": 2.7, "centre_eV": -2.82, "lower_mark_eV": -5.9, "upper_mark_eV": -1.4}, "Sb 5s": {"electrons_per_atom": 1.5, "centre_eV": -10.57, "lower_mark_eV": -11.1, "upper_mark_eV": -8.2}, "Sb 5p": {"electrons_per_atom": 3.8, "centre_eV": -3.82, "lower_mark_eV": -5.2, "upper_mark_eV": -2.4}}, "states_at_the_fermi_level_per_eV_per_atom": 0.87, "mean_states_per_eV_per_atom_in_ranges_from_the_fermi_level": {"−1.5 to 0 eV": 0.78, "−0.3 to 0 eV": 0.86, "0 to 0.3 eV": 0.94, "0 to 1.5 eV": 0.65}, "shares_at_the_fermi_level_percent": {"Ti 3d": 89, "B 2p": 3, "Sb 5p": 1, "the rest": 7}, "states_at_the_fermi_level_per_eV_per_atom_of_its_element": {"Ti 3d": 1.24, "B 2p": 0.1, "Sb 5s": 0.01, "Sb 5p": 0.059}}, "structure": {"cell": {"a": 6.197, "c": 12.165}, "sites": [["Ti", "4c", 0, 0, 0], ["Ti", "16l", 0.1717, 0.6717, 0.1241], ["B", "8h", 0.3889, 0.8889, 0], ["Sb", "4a", 0, 0, 0.25]], "relaxed_in": "r²SCAN", "starting_structure": "a calculated one from the Alexandria database"}, "ground_state": {"method": "r²SCAN", "program": "our DFT code", "energy_above_hull_meV_per_atom": 72, "magnetic_order": "ferromagnetic"}, "notes_on_the_results": {"notes": ["Within 1.5 eV of the Fermi level the density of states, per eV and atom and averaged over about 0.1 eV, is highest (1.09) at −0.45 eV. It stays above half of that from −1.08 to +0.47 eV. Within 1.5 eV of the Fermi level it is lowest (0.32) at −1.30 eV."]}, "run_times": {"this_property": ["Our DFT code, r²SCAN single point with density of states (16 atoms, 7×7×7 k-mesh, 12×12×12 k-mesh for the density of states, spin-polarised): 1.7 min on 16 vCPUs (Intel Xeon)."]}}